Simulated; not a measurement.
{"formula": "ZrO2", "space_group": "Pca2_1", "property": "point defect", "of": {"defect": "Au on Zr's site"}, "method": {"name": "r²SCAN supercell at one k-point, searched from several starting structures in PBEsol, corrected for its size, and set against HSE06's band edges, with the energies of the states that are stable or nearly so from a larger supercell of 192 atoms", "program": "VASP 6.6.1, with our DFT code for the band edges and the permittivity, and pydefect 0.10.1 for the correction", "known_error": "Twenty-nine levels of Ti to Cu, nearly all in tetrahedral semiconductors, were 0.2 eV from measured ones on average, but both in gaps of over 3.5 eV were 0.8 too high; formation energies were 0.5 eV off for Schottky and Frenkel pairs, nearly all in halides, and a like calculation of neutral oxygen vacancies was 0.8 eV off; those tests had no larger supercell and no 4d or 5d guest."}, "notes": ["Charges from +1 to −3 were calculated, in a supercell of 96 atoms whose images lie 10.6 Å apart. There, at one mean-value k-point, away from Γ, VASP relaxed 46 defect structures with PBEsol, and then, with r²SCAN, the best at each charge that the defect held. A relaxation stops, often at its first step in the second functional, once it is predicted to gain under 4 meV more in the first or 8 meV in the second, and that gain is counted. One that runs out of steps may have up to 50 meV left. The size correction (after Kumagai and Oba) uses a static permittivity of 22 to 28 by axis.", "Spin–orbit coupling is left out, though it is strong in the 5d shell of Au, so any level or spin that involves that shell is less sure.", "The remaining notes are on the crystal's structure and ground state.", "The gap in r²SCAN is typically 20 to 30% too narrow, by our tests."], "caution": "Some of these results are doubtful; see the notes after them.", "values": {"host_band_gap_eV": 5.5, "stable_charges": [1, 0, -1, -2, -3], "transition_levels": [{"charges": "+1/0", "above_valence_band_eV": 1.41, "below_conduction_band_eV": 4.09}, {"charges": "0/-1", "above_valence_band_eV": 1.59, "below_conduction_band_eV": 3.91}, {"charges": "-1/-2", "above_valence_band_eV": 2.98, "below_conduction_band_eV": 2.51}, {"charges": "-2/-3", "above_valence_band_eV": 3.36, "below_conduction_band_eV": 2.14}], "formation_energy_with_fermi_level_at_valence_band_top_eV": {"+1": 2.24, "0": 3.65, "-1": 5.23, "-2": 8.22, "-3": 11.57}, "formation_energy_with_fermi_level_in_mid_gap_eV": 2.49, "growth_for_these_energies": {"favours_the_defect": "most", "chemical_potentials_from_elements_at_0_K_eV": {"Au": 0.0, "Zr": -8.98}, "in_equilibrium_with": ["elemental Au", "O₂ gas at 1000 K and 1 bar"]}, "unpaired_electrons": {"+1": 0, "0": 1, "-1": 0, "-2": 1, "-3": 0}, "capture_of_a_carrier": {"charge_before": -2, "captures": "hole", "zero_phonon_line_eV": 2.98, "relaxation_energy_eV": 1.0, "mean_phonon_energy_meV": 60, "huang_rhys_factor": 16.6, "classical_barrier_to_nonradiative_capture_eV": 0.98, "emission_peak_if_radiative_eV": 1.98, "emission_width_at_300_K_eV": 0.64}}, "structure": {"cell": {"a": 5.287, "b": 5.073, "c": 5.098}, "sites": [["Zr", "4a", 0.0306, 0.2336, 0], ["O", "4a", 0.1342, 0.4323, 0.3582], ["O", "4a", 0.2294, 0.9637, 0.7512]], "relaxed_in": "r²SCAN", "starting_structure": "a calculated one from the Materials Project"}, "ground_state": {"method": "r²SCAN", "program": "our DFT code", "energy_above_hull_meV_per_atom": 17, "magnetic_order": "none"}, "notes_on_the_results": {"notes": ["Aligned by the mean electrostatic potential, HSE06's valence-band top lies 0.73 eV below r²SCAN's, and its conduction-band bottom 0.38 eV above r²SCAN's, whose gap is 4.39 eV with the supercell's settings. Unless it is said below, a deep level stays put while those edges move, so its depth changes by that edge's shift.", "With r²SCAN, VASP also relaxed the states that are stable or nearly so in a larger supercell, of 192 atoms whose images lie 14.4 Å apart, and corrected them likewise. That changed their energies by +0.03 eV at +1, 0.00 eV at 0, −0.01 eV at −1, −0.05 eV at −2 and −0.05 eV at −3. The results include those changes, while the structures, the relaxation that follows a capture and any other state's energy are the first cell's. Counting from the valence-band top, the first cell alone gave (+1/0) at 1.43 eV; (0/−1) at 1.60 eV; (−1/−2) at 3.02 eV; (−2/−3) at 3.36 eV.", "At a charge of −1, it has 4 O at 1.99 to 2.07 Å, where Zr had 7 O at 2.04 to 2.27 Å (of which 3 O are now 2.62 to 2.81 Å away), and lies 0.3 Å off the site, and one O atom has moved 0.9 Å away from the defect's site. At a charge of −2, with one unpaired electron and 54% of the atoms' spin on one Au, it has 4 O at 2.07 to 2.22 Å, where Zr had 7 O at 2.04 to 2.27 Å (of which 3 O are now 2.62 to 2.80 Å away), and lies 0.3 Å off the site, and one O atom has moved 0.9 Å away from the defect's site. At a charge of 0, with one unpaired electron and 71% of the atoms' spin on one O and one Au, it has 5 O at 2.01 to 2.25 Å, where Zr had 7 O at 2.04 to 2.27 Å (of which 2 O are now 2.55 to 2.77 Å away), and lies 0.3 Å off the site. At a charge of +1, it has 6 O at 2.00 to 2.08 Å, where Zr had 7 O at 2.04 to 2.27 Å (of which 1 O is now 2.91 Å away), and lies 0.3 Å off the site. At a charge of −3, it has 3 O at 2.07 to 2.27 Å, where Zr had 7 O at 2.04 to 2.27 Å (of which 4 O are now 2.64 to 3.51 Å away), and lies 1.1 Å off the site, and one O atom has moved 0.8 Å away from the defect's site.", "At a charge of −2 the defect can capture a hole from the valence-band top, which frees 2.98 eV. The atoms then move, by 1.8 amu^½ Å in mass-weighted distance, and give 1.00 eV to phonons, so the emission peaks at 1.98 eV. Of that relaxation, 0.29 eV is the correction for the cell's size, mostly for the ions' polarisation beyond it. The motion and its forces are only those within the cell. By the forces that set off that motion, the phonons' mean energy is 60 meV, and so the Huang–Rhys factor is 17. That makes the band 0.58 eV wide at half its height in the cold, and 0.64 eV at 300 K. The two states' parabolas cross 0.98 eV up, which is the classical barrier to capture without light. Any error in HSE06's gap passes into these energies. Stiff modes rule the phonons' mean energy, so the Huang–Rhys factor is a lower bound. This isn't the light of a transition within Au's own d or f shells, which wasn't calculated. The hole is taken from its band's edge, though by this method it first traps itself in this crystal, by 0.52 eV, which would lower the zero-phonon line by as much. In our tests in GaN, this method's emission peaks were 0.15 to 0.9 eV too low.", "At a charge of +1 at least one starting structure didn't settle, or rearranged the whole cell, and is left out. Where Au has a partly filled d or f shell, its levels are less sure, since r²SCAN misplaces such a shell.", "O₂ is taken as no richer than at 1000 K and 1 bar, and all else is at 0 K. With the Fermi level less than 1.64 eV below the conduction-band bottom its energy is below zero, so it would form until it had pushed the Fermi level back.", "The charge 0 is stable by only 0.09 eV, which is within this method's error, so it may not be stable at all. Each charge's spin was chosen at a k-point that splits degenerate levels, and in PBEsol unless another came close there, so a higher one may be the true one. Only the nearest neighbours are listed, so longer bonds may be left out. HSE06 often makes so wide a gap too narrow, by a few tenths of an eV or, in the widest, by over 2 eV, so levels may lie further from one edge or both than is given, and one just inside the true gap may be missed. The edges' error also passes into the formation energies of charged states, and of those with a shallow or localised carrier.", "The functionals r²SCAN and HSE06 agree that this defect can turn positive (a donor level) or negative (an acceptor level), and that it is stable at a charge of +1, 0, −1, −2 and −3. A level counts here however deep it is, and needn't dope the crystal. Of the levels that can be compared, (0/−1) differs most: r²SCAN and HSE06 put it 29% and 26% of the way up their gaps, and differ by 3% of the gap. These results aren't independent: the hybrid starts from r²SCAN's structures and spins and tries no other charge, and r²SCAN takes HSE06's band edges. The defect wasn't calculated in DD-RSH-CAM.", "Across a series of dopants on Zr's site in this crystal, r²SCAN, HSE06 and DD-RSH-CAM agree on the trend of the levels that all three give as values. Among 12 dopants, 24 pairs of those levels have the same charges and lie at least 5% of the gap apart in some functional, and all three put 24 of these pairs in the same order. That leaves out any level that one of them doesn't settle, on which they may agree less. On whether a dopant can turn positive, negative, both or neither anywhere in the gap, they agree for 9 of the 10 whose stable charges all three give.", "The remaining notes are on the crystal's structure and ground state.", "The crystal lies 17 meV per atom above another structure of this formula, a measured one (COD 2300296) in space group P2_1/c."]}, "run_times": {"this_property": ["Our DFT code, r²SCAN single point (12 atoms, 72 k-points): 4 s on 4 vCPUs (AMD EPYC).", "Our DFT code, HSE06 single point with band energies (12 atoms, 36 k-points, bands at 8 k-points): 55 s on 16 vCPUs (Intel Xeon).", "Our DFT code, r²SCAN single point with band energies (12 atoms, 128 k-points, bands at 4 k-points): 6 s on 4 vCPUs (AMD EPYC).", "Our DFT code, r²SCAN DFPT Γ-point phonons, permittivity and Born charges with their ground state (12 atoms, 72 k-points, further k-points of its own for the field's response): 13 s on 16 vCPUs (AMD EPYC).", "pydefect, finite-size charge corrections, 52 runs: 2 to 3 s each on 4 vCPUs (AMD EPYC), summing to 2.2 min.", "Its runs, timed or not, include those on the perfect crystal, and any on an element, but not those behind its hull of competing phases."]}}